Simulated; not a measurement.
{"formula": "Sr4CaCr2O6S2", "space_group": "P-4m2", "property": "electric field gradients and quadrupole couplings", "method": {"name": "r²SCAN", "program": "dft", "known_error": "In our tests on 74 crystals, none a known magnet or with a U, 83 quadrupole couplings lay typically 10% from the measured ones, but small ones can be far off, and in four salts with nearly degenerate d orbitals Fe's Mössbauer splittings were mostly 1.6 to 3 times too large."}, "notes": ["The gradients are for atoms at rest. Vzz is the tensor's principal value of largest size. A coupling is the size of eQVzz/h, for the isotope's tabulated quadrupole moment Q (Stone, IAEA, INDC(NDS)-0833, 2021). A site's number counts its element's sites in the structure's order.", "The gradients are those of the magnetic state, whose order, uneven filling of the orbitals or slight distortion can give a site a gradient or an asymmetry that the structure's symmetry forbids. Where it makes a site's atoms differ, the largest is given. An NQR line leaves out the hyperfine field of that order, which would split it.", "The remaining notes are on the crystal's structure and ground state.", "r²SCAN can choose the wrong magnetic order, or give one to a crystal that really has none."], "caution": "Some of these results are doubtful; see the notes after them.", "structure": {"cell": {"a": 3.913, "c": 16.397}, "sites": [["Sr", "2g", 0, 0.5, 0.2062], ["Sr", "2g", 0, 0.5, 0.4179], ["Ca", "1a", 0, 0, 0], ["Cr", "2g", 0, 0.5, 0.6817], ["O", "2e", 0, 0, 0.3034], ["O", "2f", 0.5, 0.5, 0.3036], ["O", "2g", 0, 0.5, 0.5671], ["S", "2g", 0, 0.5, 0.8857]], "relaxed_in": "r²SCAN", "starting_structure": "a calculated one from the Materials Project"}, "values": {"sites": {"Sr1": {"Vzz_1e21_V_per_m2": 0.91, "asymmetry": 0.42, "isotope": "87Sr", "quadrupole_coupling_size_MHz": 6.72, "highest_NQR_line_MHz": 1.1}, "Sr2": {"Vzz_1e21_V_per_m2": -4.29, "asymmetry": 0.02, "isotope": "87Sr", "quadrupole_coupling_size_MHz": 31.7, "highest_NQR_line_MHz": 5.28}, "Ca": {"Vzz_1e21_V_per_m2": -3.14, "asymmetry": 0.0, "isotope": "43Ca", "quadrupole_coupling_size_MHz": 3.1, "highest_NQR_line_MHz": 0.664}, "Cr": {"Vzz_1e21_V_per_m2": 6.74, "asymmetry": 0.01, "isotope": "53Cr", "quadrupole_coupling_size_MHz": 24.4, "highest_NQR_line_MHz": 12.2}, "O1": {"Vzz_1e21_V_per_m2": 4.95, "asymmetry": 0.91, "Vzz_axis": "at right angles to c (towards a neighbouring Cr)", "isotope": "17O", "quadrupole_coupling_size_MHz": 3.07, "highest_NQR_line_MHz": 0.823}, "O2": {"Vzz_1e21_V_per_m2": 4.97, "asymmetry": 0.9, "Vzz_axis": "at right angles to c (towards a neighbouring Cr)", "isotope": "17O", "quadrupole_coupling_size_MHz": 3.08, "highest_NQR_line_MHz": 0.828}, "O3": {"Vzz_1e21_V_per_m2": 4.65, "asymmetry": 0.01, "Vzz_axis": "along c (towards a neighbouring Cr)", "isotope": "17O", "quadrupole_coupling_size_MHz": 2.88, "highest_NQR_line_MHz": 0.863}, "S": {"Vzz_1e21_V_per_m2": 2.36, "asymmetry": 0.23, "isotope": "33S", "quadrupole_coupling_size_MHz": 3.95, "highest_NQR_line_MHz": 1.99}}}, "ground_state": {"method": "r²SCAN", "program": "dft", "energy_above_hull_meV_per_atom": 80, "magnetic_order": "antiferromagnetic"}, "notes_on_the_results": {"notes": ["By Löwdin's projections, O1's p orbital along the axis of Vzz holds 1.60 electrons, and the two across it 1.71 each on average; O2's p orbital along the axis of Vzz holds 1.60 electrons, and the two across it 1.71 each on average; O3's p orbital along the axis of Vzz holds 1.55 electrons, and the two across it 1.71 each on average. These counts move charge from anions to cations, so they compare only between sites with like neighbours, and to about 0.03 electron. In our tests an imbalance of under 0.2 electron followed the gradient poorly.", "Where the asymmetry is near 1, Vzz's sign and axis say little.", "The remaining notes are on the crystal's structure and ground state.", "Without a U, the gap in r²SCAN of a compound with moments on an open d shell can be several times too narrow."]}, "run_times": {"this_property": ["r²SCAN single point with electric field gradients (30 atoms, 100 k-points, spin-polarised): 66 s on 16 vCPUs (AMD EPYC).", "r²SCAN single point (30 atoms, 100 k-points, spin-polarised): 84 s on 16 vCPUs (AMD EPYC).", "Together these used 40 vCPU-minutes."]}}